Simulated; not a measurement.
{"formula": "La6Si2AsI3", "space_group": "C2/m", "property": "relaxed structure and formation energy", "method": {"name": "r²SCAN+rVV10", "program": "dft"}, "notes": ["A learned potential took the relaxation's first steps, and DFT finished it. No distortion of lower symmetry was looked for, except any that an order of spins or orbitals brings, so the crystal may be unstable against one.", "The values with spin–orbit coupling rest on a further run, with no atom moved. All the others leave it out.", "The hull is built from a list of measured and predicted phases of these elements, in the same method. Most of those were relaxed by a learned potential and then loosely by DFT, which in a few left the potential's cell as it was.", "The states at the Fermi level are averaged over about 0.1 eV.", "A label such as La1 counts that element's sites, in the structure's order.", "Our list of phases has no other structure of this formula, so none was compared."], "values": {"formation_energy_eV_per_atom": -1.352, "energy_above_hull_meV_per_atom": 0, "cohesive_energy_eV_per_atom": 4.89, "band_gap_eV": 0.0, "states_at_fermi_level_per_eV_per_atom": 0.47, "unenhanced_sommerfeld_coefficient_mJ_per_K2_per_mol_of_atoms": 1.12, "density_g_per_cm3": 5.71, "volume_Å3_per_atom": 32.58, "magnetic_order": "none", "formation_energy_with_spin_orbit_eV_per_atom": -1.347, "band_gap_with_spin_orbit_eV": 0.0, "states_at_fermi_level_with_spin_orbit_per_eV_per_atom": 0.47, "dimensions_of_bonding": 3, "is_polar": false, "nearest_neighbours_Å": {"La–Si": 2.98, "La–As": 3.01, "La–I": 3.42}, "neighbours": {"La1": "2 Si at 2.98 Å, 1 As at 3.01 Å, 3 I (1 at 3.42 and 2 at 3.44 Å) and 3 La (1 at 4.01 and 2 at 4.05 Å)", "La2": "2 Si at 2.98 Å, 1 As at 3.01 Å, 3 I (1 at 3.42, 1 at 3.44 and 1 at 3.45 Å) and 3 La (1 at 4.00, 1 at 4.05 and 1 at 4.06 Å)", "Si": "6 La at 2.98 Å [octahedron, angles 85 to 95°]", "As": "6 La at 3.01 Å [AsLa₆ octahedron, angles 85 to 95°]", "I1": "6 La (2 at 3.42 and 4 at 3.44 Å) [ILa₆ octahedron, angles 79 to 101°]", "I2": "6 La (2 at 3.42, 2 at 3.44 and 2 at 3.45 Å) [ILa₆ octahedron, angles 79 to 101°]"}, "lowest_mixture_of_other_formulas": [{"formula": "La4SiAsI2", "space_group": "P2/m", "share_of_atoms": 0.667, "formation_energy_eV_per_atom": -1.429, "structure_is_from": "Alexandria"}, {"formula": "La2SiI", "space_group": "R-3m", "share_of_atoms": 0.333, "formation_energy_eV_per_atom": -1.189, "structure_is_from": "Alexandria"}], "energy_above_that_mixture_meV_per_atom": -4}, "structure": {"cell": {"a": 7.639, "b": 13.191, "c": 8.164, "beta": 108.08}, "sites": [["La", "4i", 0.2693, 0, 0.798], ["La", "8j", 0.2357, 0.1681, 0.2019], ["Si", "4g", 0, 0.3332, 0], ["As", "2a", 0, 0, 0], ["I", "2d", 0, 0.5, 0.5], ["I", "4h", 0, 0.1664, 0.5]], "relaxed_in": "r²SCAN+rVV10", "before_relaxation": {"source": "a calculated one from the Alexandria database", "space_group": "C2/m", "cell": {"a": 7.646, "b": 13.243, "c": 8.229, "beta": 108.03}, "sites": [["La", "4i", 0.2703, 0, 0.7999], ["La", "8j", 0.2351, 0.1684, 0.2001], ["Si", "4g", 0, 0.3333, 0], ["As", "2a", 0, 0, 0], ["I", "2d", 0, 0.5, 0.5], ["I", "4h", 0, 0.1664, 0.5]]}}, "notes_on_the_results": {"notes": ["Through its 1 As and 3 I, each La shares edges with 5 La, and corners with 10 La (La–As/I–La 79 to 180°). That count leaves out Si.", "The formation energy is relative to double hcp La, diamond Si, grey As and solid I₂.", "The relaxed crystal is itself among the listed phases, one from Alexandria.", "No lower state came from starting with parallel spins."], "on_the_method": {"known_error": "On compounds with a large volume per atom in our tests, it missed measured formation enthalpies by 0.06 eV per atom and volumes by 1.7% on average. Its competing phases and elements may have used any of our builds. Put on one zero, their energies agreed within 0.13 meV per atom in nine of ten, but about one magnetic run in fifty ended in another state."}}, "run_times": {"relaxation_and_ground_state": ["The learned potential PET-MAD, first guess at the structure, which DFT may not use (12 atoms): 8 s on 4 vCPUs (AMD EPYC).", "r²SCAN+rVV10 single point (12 atoms, 3×3×3 k-mesh, spin-polarised): 37 s on 4 vCPUs (Intel Xeon).", "r²SCAN+rVV10 single point, 4 runs (12 atoms): from 12 s (100 k-points, light settings) to 34 s (240 k-points) on 16 vCPUs (Intel Xeon), summing to 92 s.", "r²SCAN+rVV10 relaxation (12 atoms, 96 k-points, 4 steps): 22 s on 16 vCPUs (Intel Xeon).", "r²SCAN+rVV10 single point with band energies (12 atoms, 5×5×5 k-mesh, bands at 193 k-points): 34 s on 16 vCPUs (Intel Xeon).", "r²SCAN+rVV10 single point with density of states (12 atoms, 63 k-points, 504-point k-mesh for the density of states): 30 s on 16 vCPUs (Intel Xeon).", "r²SCAN+rVV10+SOC single point with density of states (12 atoms, 63 k-points, 504-point k-mesh for the density of states): 2.2 min on 16 vCPUs (Intel Xeon).", "Together these used 86 vCPU-minutes."]}}